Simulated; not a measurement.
{"formula": "Ga3AlAs4", "space_group": "P-43m", "property": "point defect", "of": {"defect": "As vacancy"}, "method": {"name": "HSE06 supercell at one k-point, with the atoms relaxed from where r²SCAN left them after a search in PBEsol, and corrected for its size, with r²SCAN's changes of energy in a larger supercell of 96 atoms", "program": "VASP 6.6.1, with our DFT code for the band gap and the permittivities, and pydefect 0.10.1 for the correction", "known_error": "Seven anion vacancies' levels were 0.5 eV from measured ones on average; those tests had no larger supercell and no relaxation in the hybrid."}, "notes": ["Only the nearest neighbours are listed, so longer bonds may be left out.", "The remaining notes are on the crystal's structure and ground state.", "The gap in r²SCAN is typically 20 to 30% too narrow, by our tests."], "caution": "Some of these results are doubtful; see the notes after them.", "structure": {"cell": {"a": 5.671}, "sites": [["Ga", "3c", 0, 0.5, 0.5], ["Al", "1a", 0, 0, 0], ["As", "4e", 0.2498, 0.2498, 0.2498]], "relaxed_in": "r²SCAN", "starting_structure": "an ordered model of a disordered alloy, made by putting other elements into a structure from the Materials Project or the Crystallography Open Database and relaxing it with the learned potential PET-OMat"}, "values": {"host_band_gap_eV": 1.66, "stable_charges": [3, 1, -1, -3], "further_charges_may_be_stable": true, "transition_levels": [{"charges": "+3/+1", "above_valence_band_eV": 0.21, "below_conduction_band_eV": 1.45}, {"charges": "+1/-1", "above_valence_band_eV": 0.9, "below_conduction_band_eV": 0.76}, {"charges": "-1/-3", "above_valence_band_eV": 1.51, "below_conduction_band_eV": 0.15}]}, "ground_state": {"method": "r²SCAN", "program": "our DFT code", "energy_above_hull_meV_per_atom": 3, "magnetic_order": "none"}, "notes_on_the_results": {"notes": ["Charges from +3 to −3 were calculated, in a supercell of 48 atoms whose images lie 9.8 Å apart. There, at one mean-value k-point, away from Γ, VASP relaxed 20 defect structures with PBEsol, and then, with r²SCAN, the best at each charge that the defect held. A relaxation stops, often at its first step in the second functional, once it is predicted to gain under 4 meV more in the first or 8 meV in the second, and that gain is counted. One that runs out of steps may have up to 50 meV left. The size correction (after Kumagai and Oba) uses a static permittivity of 12.6.", "VASP then relaxed the perfect cell and seven of the defect's structures in HSE06, on the same lattice. The perfect cell's atoms hardly moved. The valence-band top is the perfect cell's highest level, moved by r²SCAN's step from its k-point to the true top, and the gap of 1.7 eV is HSE06's by our DFT code.", "With r²SCAN, VASP also relaxed the states that are stable or nearly so in a larger supercell, of 96 atoms whose images lie 13.9 Å apart, and corrected them likewise. That changed their energies by −0.10 eV at +3, −0.12 eV at +2, −0.12 eV at +1, −0.19 eV at 0, −0.02 eV at −1, −0.07 eV at −2 and −0.16 eV at −3. HSE06 wasn't run in that cell, and its energies at those charges are given the same changes.", "As the Fermi level rises through the gap, the defect's charge goes from +3 to +1, then −1, then −3. (+3/+1) lies 0.21 eV above the valence-band top and 1.45 eV below the conduction-band bottom. It takes more than one electron at once (negative U), and there the charge +2 lies 0.15 eV higher. (+1/−1) lies 0.90 eV above the valence-band top and 0.76 eV below the conduction-band bottom. It takes more than one electron at once, but there the charge 0 lies 0.04 eV higher, so near that a negative U isn't shown. (−1/−3) lies 1.51 eV above the valence-band top and 0.15 eV below the conduction-band bottom. It takes more than one electron at once (negative U), and there the charge −2 lies 0.16 eV higher.", "Counting from the valence-band top, the study from r²SCAN's energies, in the same gap, has (+3/+1) at 0.08 eV; (+1/0) at 0.79 eV; (0/−1) at 0.83 eV; (−1/−3) at 1.37 eV.", "At a charge of +3, its nearest Al (at first 2.45 Å away) moves about 0.55 Å outwards, and its 3 nearest Ga (at first 2.46 Å away) move about 0.55 Å outwards. At a charge of +1, its nearest Al (at first 2.45 Å away) moves about 0.35 Å inwards, and its 3 nearest Ga (at first 2.46 Å away) move by up to 0.4 Å outwards and 0.5 Å inwards. At a charge of −1, its nearest Al (at first 2.45 Å away) moves about 0.35 Å inwards, and its 3 nearest Ga (at first 2.46 Å away) move about 0.4 Å inwards. At a charge of −3, one Al atom nearby moves 1.2 Å towards the site, and then has 3 Ga at 2.62 to 2.65 Å and 3 As at 2.81 to 2.85 Å.", "The defect's own relaxation in HSE06 gained 0.01 eV at +3, 0.01 eV at +2, 0.01 eV at +1, 0.01 eV at 0, 0.01 eV at −1, 0.01 eV at −2 and 0.01 eV at −3.", "The following capture's numbers are only for information, and aren't settled, since one of its two states isn't counted as stable. At a charge of −1 the defect can capture a hole from the valence-band top, which frees 0.86 eV. The atoms then move, by 10.3 amu^½ Å in mass-weighted distance, and give 0.45 eV to phonons, so the emission peaks at 0.41 eV. Of that relaxation, 0.02 eV is the correction for the cell's size, mostly for the ions' polarisation beyond it. The motion and its forces are only those within the cell. By the forces that set off that motion, the phonons' mean energy is 15 meV, and so the Huang–Rhys factor is 29. That makes the band 0.20 eV wide at half its height in the cold, and 0.37 eV at 300 K. The two states' parabolas cross 0.09 eV up, which is the classical barrier to capture without light. Any error in HSE06's gap passes into these energies. This capture is at the level (0/−1), 0.86 eV above the valence-band top and 0.80 eV below the conduction-band bottom. That isn't among the levels above, since the state at a charge of 0 misses being stable by 0.04 eV where it comes nearest. In that state, with one unpaired electron and 49% of the atoms' spin on two Ga, its nearest Al (at first 2.45 Å away) moves about 0.55 Å inwards, and its 3 nearest Ga (at first 2.46 Å away) move by up to 0.4 Å outwards and 0.4 Å inwards.", "That near the valence-band top, and at so high a charge, (+3/+1) may not lie in the gap at all, given the error of the correction for the cell's size. That near the conduction-band bottom, and at so high a charge, (−1/−3) may not lie in the gap at all, given the error of the correction for the cell's size."]}, "run_times": {"this_property": ["Our DFT code, r²SCAN single point (8 atoms, 54 k-points): 5 s on 4 vCPUs (AMD EPYC).", "Our DFT code, HSE06 single point with band energies (8 atoms, 5×5×5 k-mesh, bands at 1 k-point): 34 s on 16 vCPUs (AMD EPYC).", "Our DFT code, r²SCAN single point with band energies (8 atoms, 5×5×5 k-mesh, bands at 4 k-points): 5 s on 4 vCPUs (AMD EPYC).", "Our DFT code, r²SCAN DFPT Γ-point phonons, permittivity and Born charges with their ground state (8 atoms, 128 k-points, 432-point k-mesh for the density and further k-points of its own for the field's response): 35 s on 16 vCPUs (AMD EPYC).", "pydefect, finite-size charge corrections, 36 runs: 2 to 3 s each on 4 vCPUs, summing to 74 s.", "Its runs, timed or not, include those on the perfect crystal, and the semilocal search for the defect's structures."]}}